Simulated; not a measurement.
{"formula": "Ba2Ag2HfSe5", "space_group": "C2/m", "property": "Seebeck coefficient against doping and temperature", "of": {"carriers": "holes"}, "method": {"name": "Boltzmann equation at a constant relaxation time, on HSE06's bands with spin–orbit coupling, as our own script fitted them to its levels and r²SCAN's", "program": "The DFT code and BoltzTraP2 26.3.1", "known_error": "In our tests on 16 doped crystals with gaps under 1 eV in r²SCAN, it missed 66 measured coefficients by 20 μV/K in the median, and nine in ten by under 70. Our checks add no k-points between the lines that a note describes, so a value can occasionally be off by several times what they show, above all where many bands cross near an edge, as in a supercell."}, "notes": ["Each mass is that of one parabolic band with as many holes and the same conductivity or Seebeck coefficient. Those are of the holes alone, and count the undoped crystal's own among them.", "The values without an axis are for grains of all orientations side by side. In so low a symmetry the axes are the conductivity's principal ones, which are found anew at each doping and temperature.", "While one sign of carrier conducts, the coefficient depends on how the relaxation time changes with energy, and not on its length. The second set of values has scattering in proportion to the density of states, which in doped crystals missed measurements by more, nearly always falling short, and sometimes had the wrong sign.", "Doping only moves the Fermi level in the static crystal's bands, which is crude at 10²¹ per cm³. Phonon drag and polarons are left out, and whether the crystal can be so doped or so heated isn't calculated.", "The remaining notes are on the crystal's structure and ground state.", "r²SCAN+rVV10 puts Cu's and Ag's filled d levels too high, so such a compound's gap is typically 0.6 to 1.1 eV too narrow, and can close."], "caution": "Some of these results are doubtful; see the notes after them.", "structure": {"cell": {"a": 13.475, "b": 4.13, "c": 10.857, "beta": 119.36}, "sites": [["Ag", "4i", 0.3406, 0, 0.5734], ["Ba", "4i", 0.1528, 0, 0.7421], ["Hf", "2a", 0, 0, 0], ["Se", "2d", 0, 0.5, 0.5], ["Se", "4i", 0.1587, 0, 0.272], ["Se", "4i", 0.3917, 0, 0.0482]], "relaxed_in": "r²SCAN+rVV10", "starting_structure": "a calculated one, made by putting other elements into a structure from the Materials Project or the Crystallography Open Database and relaxing it with the learned potential PET-OMat"}, "values": {"net_doping_per_cm3": [1e+18, 1e+19, 1e+20, 1e+21], "seebeck_coefficient_microvolt_per_K": {"300 K": [383, 197, 68, 35], "600 K": [487, 293, 130, 61], "900 K": [449, 362, 188, 87]}, "seebeck_coefficient_with_scattering_by_density_of_states_microvolt_per_K": {"300 K": [324, 140, 25, -25], "600 K": [416, 222, 59, -30], "900 K": [407, 278, 99, -19]}, "seebeck_coefficient_by_axis_microvolt_per_K": {"best conducting": {"300 K": [382, 195, 65, 33], "600 K": [482, 289, 123, 60], "900 K": [400, 355, 180, 88]}, "second": {"300 K": [386, 200, 73, 30], "600 K": [495, 302, 139, 52], "900 K": [547, 371, 194, 76]}, "third": {"300 K": [379, 192, 66, 54], "600 K": [486, 293, 135, 87], "900 K": [430, 374, 206, 111]}}, "conductivity_over_relaxation_time_1e18_per_ohm_m_s": {"300 K": [0.072, 0.69, 5.3, 24], "600 K": [0.058, 0.57, 4.7, 23], "900 K": [0.054, 0.46, 4.0, 21]}, "conductivity_over_relaxation_time_by_axis_1e18_per_ohm_m_s": {"best conducting": {"300 K": [0.12, 1.2, 9.0, 33], "600 K": [0.099, 0.97, 7.8, 33], "900 K": [0.092, 0.75, 6.4, 32]}, "second": {"300 K": [0.066, 0.63, 5.3, 29], "600 K": [0.056, 0.55, 4.8, 26], "900 K": [0.05, 0.46, 4.1, 23]}, "third": {"300 K": [0.025, 0.24, 1.8, 9.6], "600 K": [0.02, 0.19, 1.6, 9.6], "900 K": [0.019, 0.16, 1.4, 9.3]}}, "undoped_seebeck_coefficient_microvolt_per_K": {"600 K": -29, "900 K": -76}, "undoped_seebeck_coefficient_with_scattering_by_density_of_states_microvolt_per_K": {"600 K": 198, "900 K": 50}, "undoped_seebeck_coefficient_by_axis_microvolt_per_K": {"best conducting": {"600 K": -178, "900 K": -207}, "second": {"600 K": 530, "900 K": 415}, "third": {"600 K": -84, "900 K": -59}}, "undoped_conductivity_over_relaxation_time_1e18_per_ohm_m_s": {"600 K": 0.001, "900 K": 0.029}, "undoped_conductivity_over_relaxation_time_by_axis_1e18_per_ohm_m_s": {"best conducting": {"600 K": 0.0021, "900 K": 0.059}, "second": {"600 K": 0.00059, "900 K": 0.015}, "third": {"600 K": 0.00042, "900 K": 0.012}}, "undoped_carriers_of_each_sign_per_cm3": {"600 K": 8700000000000000.0, "900 K": 2.8e+17}, "fermi_level_below_the_valence_band_top_eV": {"300 K": [-0.05, 0.02, 0.15, 0.42], "600 K": [-0.16, -0.04, 0.12, 0.4], "900 K": [-0.31, -0.13, 0.08, 0.37]}, "conductivity_mass_in_electron_masses": {"300 K": [0.39, 0.41, 0.53, 1.2], "600 K": [0.48, 0.49, 0.59, 1.2], "900 K": [0.61, 0.62, 0.71, 1.3]}, "seebeck_mass_in_electron_masses": {"300 K": [0.42, 0.43, 0.5, 1.2], "600 K": [0.48, 0.48, 0.54, 1.0], "900 K": [0.56, 0.56, 0.62, 1.0]}, "highest_power_factor_over_relaxation_time_1e10_W_per_m_K2_s": {"300 K": 2.9, "600 K": 8.4, "900 K": 16}, "doping_at_that_power_factor_per_cm3": {"300 K": 3e+19, "600 K": 1e+21, "900 K": 9e+20}, "seebeck_coefficient_at_that_power_factor_microvolt_per_K": {"300 K": 130, "600 K": 61, "900 K": 91}, "with_a_coefficient_of_at_least_100_microvolt_per_K": {"highest_power_factor_over_relaxation_time_1e10_W_per_m_K2_s": {"600 K": 8.0, "900 K": 16}, "doping_at_that_power_factor_per_cm3": {"600 K": 9e+19, "900 K": 6e+20}, "seebeck_coefficient_at_that_power_factor_microvolt_per_K": {"600 K": 134, "900 K": 100}}, "gap_of_these_bands_eV": 0.85}, "ground_state": {"method": "r²SCAN+rVV10", "program": "dft", "energy_above_hull_meV_per_atom": 30, "magnetic_order": "none"}, "notes_on_the_results": {"notes": ["The bands are r²SCAN's, corrected by a fit to HSE06's own levels at 41 k-points. Near the edges the fit misses a point that is left out of it by about 2 meV, on average.", "The bands have a gap of 0.85 eV, against a gap of 0.43 eV in r²SCAN with spin–orbit coupling. HSE06 was made self-consistent on a thin k-mesh, which can widen a narrow gap by about 0.05 eV.", "Within 0.3 eV of their top, the valence bands have maxima at Γ (one valley).", "The sums count the calculated bands' states within 1.2 eV of the band edges, with BoltzTraP2's limit on the Fermi function's argument (fd._FD_XMAX) set to 60. For the second set, our script finds the mean squared velocity at each energy in bins of 0.005 meV, on up to eight randomly shifted k-meshes.", "BoltzTraP2 interpolated the bands from 594 k-points that symmetry leaves distinct, and misses further points near the edges by about 1 meV. The crystal's lattice planes lie up to 9.5 Å apart, so each k-point near a band edge was put on a line of 12 across the zone, at right angles to those planes. As a check, the sums were repeated with lines of half as many, and with a Fourier series that is smoother from one line to the next, each time with other random shifts. That changes the given tables of Seebeck coefficients and conductivities by 2% or less, with a coefficient's size taken as at least 86 μV/K and at most 500.", "The undoped crystal's own electrons and holes change the coefficient by 10 μV/K or more up to 10¹⁸ per cm³ at 900 K, and the second set's often at heavier doping and lower temperature too. Those values hang on the gap, and on giving electrons and holes the same relaxation time.", "The undoped values hang on the gap, and the coefficient above all on the assumption that electrons and holes have the same relaxation time. At 600 and 900 K the two sets disagree even in its sign, so the bands alone don't settle it. At 600 K they hold only for a perfect crystal, since a real one's defects can outnumber so few carriers. At 300 K so few carriers cross the gap that they aren't given.", "The highest power factor is sought among the dopings of 10¹⁷ to 10²¹ per cm³ that give the coefficient the carriers' own sign, and leave the Fermi level within 0.5 eV of the gap. At 600 K it is still rising at one of those limits. At 600 and 900 K its coefficient is under 100 μV/K in size, so the carriers' own conduction of heat would leave a poor thermoelectric."]}, "run_times": {"this_property": ["r²SCAN single point, 2 runs (10 atoms): 13 s (36 k-points) and 18 s (144 k-points) on 4 vCPUs (AMD EPYC).", "r²SCAN single point with band energies (10 atoms, 108 k-points, bands at 157 k-points): 16 s on 16 vCPUs (AMD EPYC).", "r²SCAN single point with band energies, 2 runs (10 atoms, 108 k-points): 21 s (bands at 10 k-points) and 26 s (bands at 27 k-points) on 4 vCPUs (AMD EPYC).", "r²SCAN+SOC single point with band energies, 7 runs (10 atoms, 80 k-points): from 22 s (bands at 11 k-points) to 43 s (bands at 82 k-points) on 16 vCPUs (AMD EPYC), summing to 3.8 min.", "Gaussian-process model of a hybrid's correction to the bands, 3 runs: 1 to 2 s each on 4 vCPUs (AMD EPYC), summing to 4 s.", "HSE06+SOC single point with band energies, 4 runs (10 atoms, 24 k-points, light settings): from 66 s to 81 s (both of those: bands at 6 k-points) on 32 vCPUs (AMD EPYC), summing to 4.9 min.", "r²SCAN+SOC single point with band energies, 3 runs (10 atoms, 80 k-points, bands at 79 k-points): 56 to 80 s each on 16 vCPUs (Intel Xeon), summing to 3.2 min.", "BoltzTraP2, band interpolation and Boltzmann transport, 3 runs (10 atoms, 6 bands): from 11 s to 13 s (both of those: 594 irreducible k-points) on 4 vCPUs (AMD EPYC), summing to 36 s.", "BoltzTraP2, band interpolation and search for valleys (10 atoms, 6 bands, 363 irreducible k-points): 5 s on 4 vCPUs (AMD EPYC).", "Together these used 4.7 vCPU-hours."]}}